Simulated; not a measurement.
{"formula": "Li2Ca3N6", "space_group": "Pmma", "property": "electric field gradients and quadrupole couplings", "method": {"name": "r²SCAN", "program": "dft", "known_error": "In our tests on 74 crystals, none a known magnet or with a U, 83 quadrupole couplings lay typically 10% from the measured ones, but small ones can be far off, and in four salts with nearly degenerate d orbitals Fe's Mössbauer splittings were mostly 1.6 to 3 times too large."}, "notes": ["The gradients are for atoms at rest. Vzz is the tensor's principal value of largest size. A coupling is the size of eQVzz/h, for the isotope's tabulated quadrupole moment Q (Stone, IAEA, INDC(NDS)-0833, 2021). A site's number counts its element's sites in the structure's order."], "caution": "The crystal's structure or ground state is in some doubt; see the notes after the results.", "structure": {"cell": {"a": 4.778, "b": 14.042, "c": 8.1}, "sites": [["Li", "4g", 0, 0.167, 0], ["Li", "4h", 0, 0.3326, 0.5], ["Ca", "2e", 0.25, 0, 0.1801], ["Ca", "2f", 0.25, 0.5, 0.6811], ["Ca", "4k", 0.25, 0.1615, 0.6615], ["Ca", "4k", 0.25, 0.3407, 0.1583], ["N", "4k", 0.25, 0.0463, 0.8928], ["N", "4k", 0.25, 0.1738, 0.2328], ["N", "4k", 0.25, 0.2188, 0.3726], ["N", "4k", 0.25, 0.2805, 0.8738], ["N", "4k", 0.25, 0.3276, 0.7339], ["N", "4k", 0.25, 0.4539, 0.3926]], "relaxed_in": "r²SCAN", "starting_structure": "a measured one from the Crystallography Open Database"}, "values": {"sites": {"Li1": {"Vzz_1e21_V_per_m2": 0.23, "asymmetry": 0.04, "isotope": "7Li", "quadrupole_coupling_size_MHz": 0.218, "highest_NQR_line_MHz": 0.109}, "Li2": {"Vzz_1e21_V_per_m2": 0.22, "asymmetry": 0.12, "isotope": "7Li", "quadrupole_coupling_size_MHz": 0.212, "highest_NQR_line_MHz": 0.106}, "Ca1": {"Vzz_1e21_V_per_m2": -3.6, "asymmetry": 0.01, "isotope": "43Ca", "quadrupole_coupling_size_MHz": 3.55, "highest_NQR_line_MHz": 0.761}, "Ca2": {"Vzz_1e21_V_per_m2": -4.08, "asymmetry": 0.11, "isotope": "43Ca", "quadrupole_coupling_size_MHz": 4.03, "highest_NQR_line_MHz": 0.862}, "Ca3": {"Vzz_1e21_V_per_m2": -3.83, "asymmetry": 0.01, "isotope": "43Ca", "quadrupole_coupling_size_MHz": 3.78, "highest_NQR_line_MHz": 0.81}, "Ca4": {"Vzz_1e21_V_per_m2": -3.81, "asymmetry": 0.17, "isotope": "43Ca", "quadrupole_coupling_size_MHz": 3.76, "highest_NQR_line_MHz": 0.803}, "N1": {"Vzz_1e21_V_per_m2": -4.47, "asymmetry": 0.27, "Vzz_axis": "along c", "isotope": "14N", "quadrupole_coupling_size_MHz": 2.21, "highest_NQR_line_MHz": 1.81}, "N2": {"Vzz_1e21_V_per_m2": -2.89, "asymmetry": 0.62, "isotope": "14N", "quadrupole_coupling_size_MHz": 1.43, "highest_NQR_line_MHz": 1.29}, "N3": {"Vzz_1e21_V_per_m2": -2.75, "asymmetry": 0.78, "isotope": "14N", "quadrupole_coupling_size_MHz": 1.36, "highest_NQR_line_MHz": 1.28}, "N4": {"Vzz_1e21_V_per_m2": -4.82, "asymmetry": 0.26, "Vzz_axis": "at 88° to its shortest bond (to N)", "isotope": "14N", "quadrupole_coupling_size_MHz": 2.38, "highest_NQR_line_MHz": 1.95}, "N5": {"Vzz_1e21_V_per_m2": -4.74, "asymmetry": 0.27, "Vzz_axis": "at 87° to its shortest bond (to N)", "isotope": "14N", "quadrupole_coupling_size_MHz": 2.34, "highest_NQR_line_MHz": 1.92}, "N6": {"Vzz_1e21_V_per_m2": -3.65, "asymmetry": 0.37, "Vzz_axis": "along c", "isotope": "14N", "quadrupole_coupling_size_MHz": 1.81, "highest_NQR_line_MHz": 1.52}}}, "ground_state": {"method": "r²SCAN", "program": "dft", "energy_above_hull_meV_per_atom": 74, "magnetic_order": "ferrimagnetic", "kind_of_order_is_decided_in_this_method": false}, "notes_on_the_results": {"notes": ["By Löwdin's projections, N1's p orbital along the axis of Vzz holds 1.47 electrons, and the two across it 1.25 each on average; N4's p orbital along the axis of Vzz holds 1.48 electrons, and the two across it 1.25 each on average; N5's p orbital along the axis of Vzz holds 1.48 electrons, and the two across it 1.25 each on average. These counts move charge from anions to cations, so they compare only between sites with like neighbours, and to about 0.03 electron. In our tests such counts followed large changes of a gradient, but not always those of about 10%.", "At Li1, Li2, Ca1, Ca2, Ca3 and Ca4, a coarser mesh of k-points may change the gradient by up to a quarter, or by 0.04 × 10²¹ V/m² where it is small.", "The gradients are those of the magnetic state, whose order, uneven filling of the orbitals or slight distortion can give a site a gradient or an asymmetry that the structure's symmetry forbids. Where it makes a site's atoms differ, the largest is given. Vzz runs from −4.47 to −2.58 at N1, from −2.75 to −2.46 at N3, from −4.82 to −4.55 at N4, from −4.74 to −4.38 at N5, from −3.65 to −2.52 at N6, from −3.83 to −3.33 at Ca3 and from −3.81 to −3.62 at Ca4. An NQR line leaves out the hyperfine field of that order, which would split it.", "The remaining notes are on the crystal's structure and ground state.", "The crystal's structure is within 0.1 Å of space group P6_3/mcm.", "The magnetic order is undecided, since the lowest states are too close to rank with confidence. DFT often gives a metal weak moments that the real one lacks, so this one's may not be real.", "In its magnetic order, a distortion shifts atoms by up to 0.02 Å, which is averaged out in the structure that is given."]}, "run_times": {"this_property": ["r²SCAN single point with electric field gradients, 2 runs (44 atoms, spin-polarised): 1.8 min (135 k-points) and 2.9 min (192 k-points) on 16 vCPUs (AMD EPYC).", "r²SCAN single point (44 atoms, 162 k-points, spin-polarised): 3.6 min on 16 vCPUs (AMD EPYC).", "Together these used 2.2 vCPU-hours."]}}